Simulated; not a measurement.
{"formula": "NaAgPdF6", "space_group": "P-31c", "property": "Bader charges", "method": {"name": "r²SCAN, with Bader's analysis of the density", "program": "our DFT code", "known_error": "In our tests on over 100 crystals, our DFT code's and VASP's mean charges of an element differed by 0.01 e in the median, and by about 0.3 e at most, in perchlorates, where our DFT code's match a calculation with all the electrons."}, "notes": ["A Bader charge is not an oxidation state: in a salt it's usually smaller, and in an alloy it also counts how the atoms share the space.", "Our own script averages the atoms' charges, and gives any maximum of the density on a bond between two like atoms of a non-metal or metalloid to those atoms.", "The remaining notes are on the crystal's structure and ground state.", "r²SCAN puts Cu's and Ag's filled d levels too high, so such a compound's gap is typically 1 to 2 eV too narrow, and can close."], "values": {"mean_charges_e": {"Na": 0.91, "Ag": 0.98, "Pd": 1.82, "F": -0.62}, "mean_basin_volumes_Å3": {"Na": 8.2, "Ag": 18.6, "Pd": 10.8, "F": 14.8}}, "structure": {"cell": {"a": 5.595, "c": 9.365}, "sites": [["Na", "2c", "1/3", "2/3", 0.25], ["Ag", "2b", 0, 0, 0], ["Pd", "2d", "2/3", "1/3", 0.25], ["F", "12i", 0.0466, 0.3787, 0.6343]], "relaxed_in": "r²SCAN", "starting_structure": "a calculated one from the Alexandria database"}, "ground_state": {"method": "r²SCAN", "program": "our DFT code", "energy_above_hull_meV_per_atom": 6, "magnetic_order": "none"}, "run_times": {"this_property": ["Our DFT code, r²SCAN single point with Bader charges (18 atoms, 196 k-points): 26 s on 4 vCPUs (Intel Xeon)."]}}